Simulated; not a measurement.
{"material": "amorphous Hf₈₅Al₁₅ oxynitride with 13% N", "nominal_atomic_percent": {"Al": 5.34, "Hf": 30.28, "N": 8.37, "O": 56.01}, "how_its_cells_were_made": "The learned potential PET-MAD-S 1.6 cooled 6 melts of about 102 atoms (starting temperature 4300 to 4500 K) at 95 to 300 K/ps, with its pressure corrected to DFT's, to 45% of their starting temperature, and then to 300 K in a few ps. VASP, in r²SCAN+rVV10 without spin, then relaxed each glass's atoms and volume at 0 K. Springs kept the hot anions from pairing. So fast a quench leaves more disorder than a real glass has, and the composition may really crystallise or unmix.", "cells": 6, "density": {"method": "The volume that VASP's r²SCAN+rVV10 gave after the learned potential's quench.", "known_error": "It was 4% from the measured density (root mean square) in 45 oxide glasses and dense films.", "g_per_cm3": 8.8}, "thermal_conductivity": {"method": "Calculated by the harmonic theory of Allen and Feldman, in r²SCAN+rVV10 without spin, by our plane-wave PAW DFT code. That relaxed each cell's atoms again at its volume, to 0.003 eV/Å, and found its force constants by perturbation theory, at 500 eV and Γ. They were interpolated to 4×4×4 wavevectors, with the long-ranged forces of the Born charges. A mode's diffusivity sums its couplings to the others by the heat flux, and we gave that sum's delta function a Gaussian's standard deviation of 1.1 to 1.2 meV, which is four spacings of the lower half of the modes. The modes have Bose–Einstein statistics, and the structure is frozen at every temperature. Anharmonicity, the long free paths of sound waves, any electrons' heat and a film's interfaces are left out.", "known_error": "It usually reads low, and it failed its check on films. For about 55 bulk oxide glasses at room temperature, it gave a median 0.8 of the measured value, and 0.65 to 1.1 for eight in ten. About a quarter of those were measured as diffusivities, which we multiplied by our own heat capacities. For 19 oxide and nitride films the median was 0.8 too, but that range was 0.5 to 1.6, and it predicted the changes between one laboratory's films no better than assuming none. In–Zn and In–Ga–Zn oxides read 0.45 to 0.75, and no oxide of Hf or Zr could be checked. Other temperatures are nearly unchecked, and the cold values can be much lower still, as Si₃N₄'s was at 100 K.", "numerical_tests": "In tests on three to fourteen oxide cells each, other k-points, a higher cutoff or HSE06 moved the value at 300 K by under 2%. Twice the atoms moved Al₂O₃'s by 2%, and SiO₂'s by −1 ± 8%. VASP's force constants, with our own sum, agreed within 3% in two cells.", "at_300_k_w_per_m_k": 0.803, "its_standard_error_over_the_cells": 0.01, "by_cell_at_300_k_w_per_m_k": {"1": 0.796, "2": 0.802, "3": 0.863, "4": 0.819, "5": 0.773, "6": 0.766}, "thermal_diffusivity_at_300_k_mm2_per_s": 0.323, "by_temperature_w_per_m_k": {"100 K": 0.381, "150 K": 0.53, "200 K": 0.648, "250 K": 0.737, "300 K": 0.803, "400 K": 0.887, "500 K": 0.935, "600 K": 0.964}}, "minimum_thermal_conductivity": {"method": "Cahill and Pohl's formula, for comparison, with the speeds of sound from Voigt's averages of VASP's r²SCAN+rVV10 elastic constants. For those a learned potential proposed how the ions follow a strain.", "known_error": "For about 75 oxides and nitrides, the value at 300 K was a median 1.0 times the measured one, and 0.7 to 1.6 for eight in ten. Such cells' Young's moduli average about a fifth under the measured ones, so the speeds are probably a tenth low.", "longitudinal_and_transverse_speeds_km_per_s": [4.81, 2.54], "at_300_k_w_per_m_k": 0.93, "at_high_temperature_w_per_m_k": 1.0}, "thermodynamics": {"method": "Our harmonic sums over the same r²SCAN+rVV10 modes of our DFT code, at constant volume.", "known_error": "They weren't checked against measurements. They leave out anharmonicity, expansion, the glass transition and the configurational entropy.", "heat_capacity_j_per_g_k": {"100 K": 0.118, "150 K": 0.175, "200 K": 0.221, "250 K": 0.256, "300 K": 0.282, "400 K": 0.317, "500 K": 0.337, "600 K": 0.349}, "vibrational_entropy_at_300_k_j_per_k_and_mole_of_atoms": 19.7, "zero_point_energy_mev_per_atom": 70.6}, "vibrations": {"method": "Our sums over the same harmonic r²SCAN+rVV10 modes and Allen–Feldman diffusivities of our DFT code, with the cells pooled. A participation ratio is 1 where all atoms share a mode's energy equally.", "known_error": "They weren't checked against measurements. In four cells of various glasses, VASP's wavenumbers agreed within about 5 cm⁻¹ (root mean square). So small a cell describes the lowest band poorly, and overstates a localised mode's participation ratio.", "columns": ["per cent of the modes", "their mean diffusivity in mm²/s", "per cent of the conductivity at 300 K", "their mean participation ratio at Γ", "per cent of the infrared intensity at Γ, by the Born charges of every cell"], "by_wavenumber_per_cm": {"0 to 50": [1.7, 0.768, 5.6, 0.15, 0.2], "50 to 100": [8.0, 0.444, 14.7, 0.23, 0.8], "100 to 150": [10.3, 0.36, 15.1, 0.25, 1.4], "150 to 200": [8.4, 0.31, 10.3, 0.3, 2.7], "200 to 250": [7.3, 0.235, 6.5, 0.33, 5.8], "250 to 300": [6.6, 0.26, 6.2, 0.32, 10.2], "300 to 350": [6.3, 0.298, 6.4, 0.34, 11.7], "350 to 400": [6.6, 0.309, 6.5, 0.34, 11.2], "400 to 450": [6.6, 0.311, 6.1, 0.33, 12.2], "450 to 500": [6.7, 0.306, 5.7, 0.32, 10.6], "500 to 550": [6.5, 0.288, 4.7, 0.32, 8.6], "550 to 600": [5.5, 0.285, 3.6, 0.29, 7.4], "600 to 650": [4.4, 0.29, 2.6, 0.27, 4.9], "650 to 700": [3.7, 0.311, 2.2, 0.27, 3.6], "700 to 750": [3.8, 0.276, 1.7, 0.24, 3.0], "750 to 800": [3.6, 0.227, 1.2, 0.2, 2.3], "800 to 850": [2.6, 0.174, 0.6, 0.12, 2.2], "850 to 900": [1.1, 0.096, 0.1, 0.06, 1.0], "900 to 950": [0.1, 0.052, 0.0, 0.02, 0.2]}}, "dielectric_response": {"method": "Perturbation theory in r²SCAN+rVV10 by our DFT code, on a shifted 2×2×2 mesh, with the ions' part from the harmonic modes at Γ. One soft mode can dominate that part in a cell, so these are medians over every cell.", "known_error": "These weren't themselves checked against measurements. In 356 oxide cells both constants were a median 2% above those of a method in VASP, whose static constant erred by about 25% against measured oxides. That one was 1.6 to 1.8 times too high for five of nine films with much La or Zr, and only 0.4 to 0.6 of the four highest measured constants, those of Nb₂O₅, SrTa₂O₆, LaLuO₃ and a bismuth borate.", "electronic_dielectric_constant": 4.56, "static_dielectric_constant": 20.7, "mean_born_charges_e": {"Al": 3.0, "Hf": 4.87, "N": -3.03, "O": -2.47}}, "notes_on_the_results": {"remarks": ["1 of the 6 melts showed Bragg peaks at first, and ended amorphous only when cooled again, faster."]}, "run_times": ["r²SCAN+rVV10 relaxation, perturbation theory with a field and Allen–Feldman sums in our DFT code, 6 runs (101 to 104 atoms): 723 to 906 s each on 16 vCPUs (AMD EPYC)."]}